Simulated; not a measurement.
{"reaction": "Cu(MeCp)2 → Cu(MeCp) + MeCp", "what": "Loss of MeCp from bis(methylcyclopentadienyl)copper as a radical, in the gas", "ligands": {"MeCp": "methylcyclopentadienyl"}, "about": "Each species is calculated as one uncharged molecule in vacuum, in its lowest form found, whatever its form in a real solid, liquid or vapour. Molecules are chosen to fill series, and some have never been made.", "series": ["Loss of MeCp from M(MeCp)2 as a radical, in the gas", "Loss of X from CuX2 as a radical, in the gas"], "method": {"program": "The DFT code, in Gaussian basis sets, with all electrons and scalar relativity (X2C).", "structures": "Shapes, conformers and spins were searched with the learned potential OrbMol-v2. The lowest few of each spin were then relaxed in PBE0-D3(BJ), which also gave the harmonic vibrations. That used x2c-TZVPPall on C and H, and the energies' basis on other atoms.", "energies": "Single points on those structures, each with a search for lower electronic states, in x2c-TZVPPall (quadruple zeta from K on) with added diffuse functions, and with no counterpoise correction. Open shells are unrestricted, and so is a singlet where that lowers it. Each species has the spin that is lowest in ωB97M-V, which is the main method. ωB97M(2) is a double hybrid. Its second-order term can fail badly for a partly filled d shell, above all in the first row.", "CCSD(T)": "On restricted Hartree–Fock orbitals, in x2c-TZVPPall, plus MP2's change on going to x2c-QZVPPall with added diffuse functions. Hf to Hg instead have cc-pwCVTZ-PP and cc-pwCVQZ-PP, with core potentials. The valence is correlated, with any shells just under it, and the rest is frozen. It isn't extrapolated to a complete basis.", "thermal_terms": "An ideal gas at 1 bar, of rigid rotors with PBE0-D3(BJ)'s unscaled harmonic vibrations. The entropy of modes under about 100 cm⁻¹ is damped by Grimme's formula. Only one conformer counts, so entropies and free energies of floppy molecules are rough. All the methods share these terms, and the spin–orbit shift.", "charges_and_bond_orders": "Intrinsic charges and spin populations come from the DFT code's own form of intrinsic atomic orbitals, and bond orders are Wiberg–Mayer indices in similar orbitals.", "spin_orbit_coupling": "Only degenerate radicals' first-order lowering is counted, from their PBE0 orbitals, or for a free atom from the DFT code's built-in PBE atom."}, "check_against_measurements": "This reaction counts as unchecked, as the check had too few cases like it. On 30 measured transition metals' bond enthalpies (nearly all to F, Cl or methyl, and none of them to Zr or Hf), ωB97M-V is off by a mean of 18 kJ/mol (4.8%), and passes the marks that were set beforehand.", "check_of_the_search": "Of 139 random reactions that were searched again, with 2.5 times the effort and other random starts, 0 of 263 species and 2 of 32 saddles came out over 4 kJ/mol lower. The largest fall in a barrier was 41 kJ/mol (13%). The reaction enthalpies moved by a mean of 0.1 kJ/mol (0.04%). That leaves out 1 whose repeat hadn't ended.", "doubts": ["Some of these results are doubtful; see the notes after them."], "products_less_reactants": {"enthalpy_at_298_K_kJ_per_mol": {"ωB97M-V": 187.6, "PBE0-D3(BJ)": 211.9, "r²SCAN-D4": 248.8, "ωB97M(2)": 219.1, "CCSD(T)": 211.2}, "agreement": "The 5 values agree on its sign. They span 61 kJ/mol, or 33% of ωB97M-V's.", "its_parts_kJ_per_mol": {"ωB97M-V electronic energy": 196.9, "spin–orbit shift": 0.0, "PBE0-D3(BJ) zero-point energy": -9.2, "heating to 298 K": -0.1}, "PBE0-D3(BJ)_entropy_at_298_K_J_per_mol_K": 174, "ωB97M-V_Gibbs_energy_at_1_bar_kJ_per_mol": {"298 K": 136, "500 K": 98, "700 K": 59}, "D3(BJ)_dispersion's_part_of_PBE0's_value_kJ_per_mol": 21.7}, "the_broken_bond_in_PBE0-D3(BJ)": {"ligand": "MeCp", "binds": "by 2 of its 5 possible donor atoms", "distances_Å": {"Cu–C": [2.03, 2.04, 2.7, 2.703, 3.033]}, "sum_of_those_bonds'_orders": 0.77, "ligand's_intrinsic_charge_e": -0.41, "ligand's_Bader_charge_e": -0.27, "electronic_energy_to_part_the_unrelaxed_fragments_kJ_per_mol": 249, "their_relaxation_afterwards_kJ_per_mol": {"the rest": -5, "the ligand": -22}}, "ceilings_on_the_rate": {"method": "A rough ceiling, as no path was searched: the equilibrium constant, times the rate at which the two products would rejoin if every collision of hard spheres 5 Å across did so, and at most kT/h. A barrier to rejoining, a change of spin or the need to line up makes the real rate lower, perhaps by powers of ten. It's the forward rate alone, in the high-pressure limit, so a small molecule at a reactor's pressure can be far slower, and a surface far faster. The rates aren't checked against measurements, and an error of 10 kJ/mol changes one 8-fold at 300 °C. The methods share their entropies, whose error can be tenfold too, and isn't in the spread.", "200 °C": {"log10_of_the_rate_per_s": {"ωB97M-V": -1.6, "PBE0-D3(BJ)": -4.3, "r²SCAN-D4": -8.4, "ωB97M(2)": -5.1, "CCSD(T)": -4.2}, "spread_across_methods_in_powers_of_ten": 6.8, "in_ωB97M-V": {"set_by": "the products' parting", "ΔH_kJ_per_mol": 186, "log10_of_the_prefactor_of_exp(−ΔH/RT)_per_s": 18.9}}, "300 °C": {"log10_of_the_rate_per_s": {"ωB97M-V": 2.1, "PBE0-D3(BJ)": -0.2, "r²SCAN-D4": -3.5, "ωB97M(2)": -0.8, "CCSD(T)": -0.1}, "spread_across_methods_in_powers_of_ten": 5.6, "in_ωB97M-V": {"set_by": "the products' parting", "ΔH_kJ_per_mol": 185, "log10_of_the_prefactor_of_exp(−ΔH/RT)_per_s": 18.9}}, "400 °C": {"log10_of_the_rate_per_s": {"ωB97M-V": 4.6, "PBE0-D3(BJ)": 2.7, "r²SCAN-D4": -0.1, "ωB97M(2)": 2.2, "CCSD(T)": 2.8}, "spread_across_methods_in_powers_of_ten": 4.8, "in_ωB97M-V": {"set_by": "the products' parting", "ΔH_kJ_per_mol": 183, "log10_of_the_prefactor_of_exp(−ΔH/RT)_per_s": 18.9}}}, "species": [{"species": "Cu(MeCp)2", "name": "bis(methylcyclopentadienyl)copper", "formula": "C12H14Cu", "spin": "doublet", "⟨S²⟩_in_ωB97M-V": 0.779, "starts_relaxed": {"by the learned potential": 32, "by DFT, until clearly higher": 4}, "in_PBE0-D3(BJ)": {"bonds_to_the_centre": [{"ligand": "MeCp", "count": 1, "binds": "by 2 of its 5 possible donor atoms", "distances_Å": {"Cu–C": [2.03, 2.04, 2.7, 2.703, 3.033]}, "sum_of_those_bonds'_orders": 0.77, "ligand's_intrinsic_charge_e": -0.41}, {"ligand": "MeCp", "count": 1, "binds": "by 5 of its 5 possible donor atoms", "distances_Å": {"Cu–C": [2.173, 2.18, 2.2, 2.212, 2.225]}, "sum_of_those_bonds'_orders": 0.59, "ligand's_intrinsic_charge_e": -0.64}], "angles_degrees": {"MeCp–Cu–MeCp": [174]}, "centre's_charge_e": {"intrinsic": 1.05, "Bader": 0.67}, "centre's_intrinsic_spin_population": 0.29, "dipole_moment_D": 0.66, "highest_filled_level_eV": -5.41, "orbital_gap_eV": 2.59, "zero_point_energy_kJ_per_mol": 579.2, "entropy_at_298_K_J_per_mol_K": 497, "strongest_harmonic_infrared_bands_[cm⁻¹,km/mol]": [[770, 66], [1042, 46], [1051, 37], [1367, 189], [3042, 37]], "atoms_Å": "Cu 0.000 0.000 0.000; C -1.258 -0.847 2.627; C -2.085 -0.834 1.499; C -3.060 -1.879 1.095; C -1.834 0.388 0.777; C -0.836 1.111 1.493; C -0.493 0.317 2.639; H -1.181 -1.663 3.331; H -3.009 -2.078 0.022; H -2.886 -2.814 1.628; H -4.085 -1.560 1.309; H -2.485 0.794 0.014; H -0.593 2.156 1.364; H 0.265 0.576 3.365; C 1.811 -1.270 -0.003; C 0.804 -1.954 -0.698; C 0.249 -3.299 -0.375; C 0.430 -1.131 -1.813; C 1.238 0.028 -1.818; C 2.066 -0.032 -0.674; H 2.297 -1.609 0.900; H 0.785 -4.085 -0.915; H -0.803 -3.374 -0.653; H 0.331 -3.513 0.691; H -0.322 -1.384 -2.546; H 1.201 0.830 -2.538; H 2.791 0.709 -0.375"}}, {"species": "Cu(MeCp)", "name": "(methylcyclopentadienyl)copper", "formula": "C6H7Cu", "spin": "singlet", "spins_tried": ["singlet", "triplet"], "starts_relaxed": {"by the learned potential": 30, "by DFT, until clearly higher": 2}, "in_PBE0-D3(BJ)": {"bonds_to_the_centre": [{"ligand": "MeCp", "count": 1, "binds": "by 5 of its 5 possible donor atoms", "distances_Å": {"Cu–C": [2.152, 2.152, 2.153, 2.154, 2.171]}, "sum_of_those_bonds'_orders": 0.65, "ligand's_intrinsic_charge_e": -0.89}], "centre's_charge_e": {"intrinsic": 0.89, "Bader": 0.54}, "dipole_moment_D": 2.22, "highest_filled_level_eV": -5.44, "orbital_gap_eV": 3.32, "zero_point_energy_kJ_per_mol": 288.9, "entropy_at_298_K_J_per_mol_K": 350, "strongest_harmonic_infrared_bands_[cm⁻¹,km/mol]": [[768, 86], [829, 38], [1041, 34], [3036, 50], [3127, 17]], "atoms_Å": "Cu 0.000 0.000 0.000; C 1.531 -1.202 0.922; C 1.958 0.158 0.925; C 2.405 0.940 2.116; C 2.027 0.581 -0.435; C 1.659 -0.515 -1.270; C 1.352 -1.619 -0.430; H 1.425 -1.826 1.797; H 3.472 0.788 2.306; H 2.249 2.010 1.974; H 1.868 0.639 3.017; H 2.363 1.550 -0.772; H 1.652 -0.515 -2.349; H 1.070 -2.608 -0.758"}}, {"species": "MeCp", "name": "methylcyclopentadienyl radical", "formula": "C6H7", "smiles": "CC1=CC=C[CH]1", "spin": "doublet", "⟨S²⟩_in_ωB97M-V": 0.765}], "notes_on_the_results": {"doubts": ["CCSD(T) is unsure for Cu(MeCp)2, whose T1 diagnostic is 0.049."]}, "run_times": ["search over shapes, conformers and spins, with the learned potential OrbMol-v2, 3 runs (13 to 27 atoms): 31 to 273 s each on 4 vCPUs (AMD EPYC).", "PBE0-D3(BJ) relaxations and vibrations, in the DFT code (27 atoms): 742 s on 16 vCPUs (AMD EPYC).", "single points in four functionals, with PBE0's charges and bond orders, in the DFT code (27 atoms): 156 s on 16 vCPUs (AMD EPYC).", "PBE0-D3(BJ) relaxations and vibrations, in the DFT code (14 atoms): 209 s on 8 vCPUs (AMD EPYC).", "single points in four functionals, with PBE0's charges and bond orders, in the DFT code (14 atoms): 470 s on 8 vCPUs (AMD EPYC).", "PBE0-D3(BJ) relaxations and vibrations, in the DFT code (13 atoms): 57 s on 4 vCPUs (AMD EPYC).", "single points in four functionals, with PBE0's charges and bond orders, in the DFT code (13 atoms): 67 s on 4 vCPUs (AMD EPYC).", "CCSD(T) in a triple-zeta basis, and MP2 in a quadruple-zeta one, in the DFT code (27 atoms): 238 s on one H200.", "CCSD(T) in a triple-zeta basis, and MP2 in a quadruple-zeta one, in the DFT code, 2 runs (13 to 14 atoms): 118 to 241 s each on 16 vCPUs (AMD EPYC).", "PBE0-D3(BJ) single points of the two unrelaxed fragments, in the DFT code (14 atoms): 39 s on 8 vCPUs (AMD EPYC)."]}